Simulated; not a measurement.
{"formula": "Mn3B", "space_group": "Cmcm", "property": "orbital make-up of the electronic states", "method": {"name": "r²SCAN, with Löwdin's projections of the states", "program": "our DFT code", "known_error": "In our tests on 61 crystals, our DFT code and VASP agreed within 0.05 eV on a centre and 1 point on a share nine times in ten, but another choice of orbitals often changes a share by 10 to 60% of itself, and typically moves a centre by 0.1 eV, or by 0.3 for an early metal's d and 0.7 for a metal's p."}, "notes": ["Our DFT code projects the states on free atoms' orbitals, made orthogonal by Löwdin's method, and our own script averages over energy, so counts and shares are approximate.", "A shell's centre is the mean energy of the middle 80% of its filled states, over all its element's atoms, and its marks are the means around their 10% and 90% points. Its count includes its share of the bonds, so a formally empty shell has one too.", "Energies are from the Fermi level, and states are counted down to −12 eV, or −17 for B 2p. A shell may have gaps between its marks, so its centre is a mean and needn't be a level. Weight in a distant band can pull a mark far out, and the centre too.", "Densities of states are of both spins, and are converged to about 5%, except beside narrow peaks and in dips. Those at the Fermi level are averaged over about 0.1 eV, so beside a steep edge they take in its tail.", "The rest of the states lies in shells that aren't named, such as most elements' outer s, or in no orbital, as between the atoms. Most metals' empty p shells aren't projected on, so their neighbours' counts and shares take in part of that weight.", "The remaining notes are on the crystal's structure and ground state.", "r²SCAN can give a metal moments that are too large, or that the real one lacks, and can choose the wrong order."], "caution": "The crystal's structure or ground state is in some doubt; see the notes after the results.", "structure": {"cell": {"a": 2.998, "b": 8.318, "c": 6.904}, "sites": [["Mn", "4c", 0, 0.0691, 0.25], ["Mn", "8f", 0, 0.3597, 0.0588], ["B", "4c", 0, 0.7635, 0.25]], "relaxed_in": "r²SCAN", "starting_structure": "a calculated one from the Alexandria database"}, "values": {"filled_shells": {"Mn 3d": {"electrons_per_atom": 5.7, "centre_eV": -2.75, "lower_mark_eV": -4.8, "upper_mark_eV": -0.9}, "B 2p": {"electrons_per_atom": 2.9, "centre_eV": -3.95, "lower_mark_eV": -6.2, "upper_mark_eV": -1.2}}, "states_at_the_fermi_level_per_eV_per_atom": 0.23, "mean_states_per_eV_per_atom_in_ranges_from_the_fermi_level": {"−1.5 to 0 eV": 0.73, "−0.3 to 0 eV": 0.4, "0 to 0.3 eV": 0.27, "0 to 1.5 eV": 0.79}, "shares_at_the_fermi_level_percent": {"Mn 3d": 82, "B 2p": 7, "the rest": 11}, "states_at_the_fermi_level_per_eV_per_atom_of_its_element": {"Mn 3d": 0.25, "B 2p": 0.069}}, "ground_state": {"method": "r²SCAN", "program": "our DFT code", "energy_above_hull_meV_per_atom": 18, "magnetic_order": "antiferromagnetic"}, "notes_on_the_results": {"notes": ["Within 1.5 eV of the Fermi level the density of states, per eV and atom and averaged over about 0.1 eV, is highest (1.26) at +1.30 eV. Within 1.5 eV of the Fermi level it is lowest (0.22) at +0.05 eV.", "The remaining notes are on the crystal's structure and ground state.", "In its magnetic order, a distortion shifts atoms by up to 0.08 Å, which is averaged out in the structure that is given."]}, "run_times": {"this_property": ["Our DFT code, r²SCAN single point with density of states (16 atoms, 315 k-points, 1,920-point k-mesh for the density of states, spin-polarised): 2.6 min on 16 vCPUs (AMD EPYC)."]}}